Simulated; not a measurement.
{"formula": "Hf3Fe2Co", "space_group": "P4/mmm", "property": "Bader charges", "method": {"name": "r²SCAN, with Bader's analysis of the density", "program": "our DFT code", "known_error": "In our tests on over 100 crystals, our DFT code's and VASP's mean charges of an element differed by 0.01 e in the median, and by about 0.3 e at most, in perchlorates, where our DFT code's match a calculation with all the electrons."}, "notes": ["A Bader charge is not an oxidation state: in a salt it's usually smaller, and in an alloy it also counts how the atoms share the space.", "Our own script averages the atoms' charges, and gives any maximum of the density on a bond between two like atoms of a non-metal or metalloid to those atoms.", "Electrons between the atoms, as in an electride, count as an atom's unless the density has a maximum there.", "The values leave out spin–orbit coupling.", "The remaining notes are on the crystal's structure and ground state.", "r²SCAN puts the magnetic metals Cr, Fe and Co too low in energy beside many of their compounds, so one that has been made can seem unstable, most of all where that element is among its competing phases.", "r²SCAN can give a metal moments that are too large, or that the real one lacks, and can choose the wrong order."], "caution": "The crystal's structure or ground state is in some doubt; see the notes after the results.", "structure": {"cell": {"a": 3.139, "c": 9.497}, "sites": [["Hf", "1a", 0, 0, 0], ["Hf", "2g", 0, 0, 0.3302], ["Fe", "2h", 0.5, 0.5, 0.167], ["Co", "1d", 0.5, 0.5, 0.5]], "relaxed_in": "r²SCAN", "starting_structure": "a calculated one from the Alexandria database"}, "values": {"mean_charges_e": {"Hf": 1.3, "Fe": -1.31, "Co": -1.28}, "mean_basin_volumes_Å3": {"Hf": 14.0, "Fe": 17.1, "Co": 17.4}}, "ground_state": {"method": "r²SCAN", "program": "our DFT code", "energy_above_hull_meV_per_atom": 46, "magnetic_order": "antiferromagnetic", "kind_of_order_is_decided_in_this_method": false}, "notes_on_the_results": {"notes": ["The remaining notes are on the crystal's structure and ground state.", "The magnetic order is undecided, since the lowest states are too close to rank with confidence.", "In its magnetic order, a distortion strains the crystal by up to 0.9%, which is averaged out in the structure that is given."]}, "run_times": {"this_property": ["Our DFT code, r²SCAN single point with Bader charges (12 atoms, 512 k-points, spin-polarised): 49 s on 16 vCPUs (AMD EPYC)."]}}